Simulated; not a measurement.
{"formula": "C8H18N10S2", "space_group": "P-1", "property": "band gap under pressure", "method": {"name": "r²SCAN+rVV10, from cells of slightly less and more volume with the shape and atoms relaxed, at 0 K", "program": "dft", "known_error": "In our tests of r²SCAN on nine mostly stiff crystals without moments, the gap's dE/d ln V was on average 1.0 eV from the measured one and its dE/dP 7 meV per GPa, though a soft crystal's error per GPa can be many times that."}, "notes": ["The remaining notes are on the crystal's structure and ground state.", "In a crystal of molecules, the gap in r²SCAN+rVV10 was typically 35 to 45% narrower than by G₀W₀ in our tests."], "caution": "Some of these results are doubtful; see the notes after them.", "structure": {"cell": {"a": 5.739, "b": 7.484, "c": 8.993, "alpha": 113.49, "beta": 97.4, "gamma": 99.4}, "sites": [["C", "2i", 0.1391, 0.0758, 0.3218], ["C", "2i", 0.2285, 0.7739, 0.5382], ["C", "2i", 0.2376, 0.8841, 0.8728], ["C", "2i", 0.2761, 0.5253, 0.1219], ["H", "2i", 0.0193, 0.9272, 0.2745], ["H", "2i", 0.1104, 0.7202, 0.4165], ["H", "2i", 0.1347, 0.8692, 0.9626], ["H", "2i", 0.2382, 0.1254, 0.4485], ["H", "2i", 0.2627, 0.0812, 0.2409], ["H", "2i", 0.3013, 0.039, 0.8926], ["H", "2i", 0.3228, 0.9307, 0.585], ["H", "2i", 0.352, 0.6766, 0.5336], ["H", "2i", 0.3845, 0.8088, 0.8734], ["N", "2i", 0.05, 0.4395, 0.0174], ["N", "2i", 0.3856, 0.4149, 0.1821], ["N", "2i", 0.391, 0.2842, 0.7252], ["N", "2i", 0.4122, 0.713, 0.1784], ["N", "2i", 0.4072, 0.4625, 0.7216], ["S", "2i", 0.0381, 0.7477, 0.6741]], "relaxed_in": "r²SCAN+rVV10", "starting_structure": "a measured one from the Crystallography Open Database"}, "values": {"gap_slope_with_pressure_meV_per_GPa": null, "gap_slope_with_log_volume_eV": null, "least_direct_gap_slope_with_log_volume_eV": null, "hydrostatic_bulk_modulus_GPa": null}, "ground_state": {"method": "r²SCAN+rVV10", "program": "dft", "energy_above_hull_meV_per_atom": 305, "band_gap_eV": 2.21, "magnetic_order": "none"}, "notes_on_the_results": {"notes": ["Under pressure the cell's shape doesn't follow smoothly, so the numbers that follow may be far off, and don't count as results. With 2% less and more volume (steps of 0.02 in ln V), and the shape and atoms relaxed, the pressure changes by +0.35 and −0.30 GPa, which is a bulk modulus of 16.1 GPa. Each 1% of volume changes a by 0.41%, b by 0.18% and c by 0.38%, and the angles too. The r²SCAN+rVV10 gap changes by −17 meV when squeezed and by +17 meV when stretched, so dE/d ln V is 0.86 eV and dE/dP is −53.2 meV per GPa. The least direct gap changes by −7 meV when squeezed and by +7 meV when stretched, so its dE/d ln V is 0.35 eV and its dE/dP is −21.6 meV per GPa."]}, "run_times": {"this_property": ["r²SCAN+rVV10 relaxation in a fixed cell, 11 runs (38 atoms, 140 k-points): from 13 s (1 step) to 3.6 min (12 steps) on 16 vCPUs, summing to 11 min.", "r²SCAN+rVV10 single point with band energies, 3 runs (38 atoms, 36 k-points, bands at 77 k-points): 12 to 18 s each on 16 vCPUs, summing to 43 s.", "Together these used 3.2 vCPU-hours."]}}